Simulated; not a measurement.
{"formula": "(VO)2(SeO3)3", "space_group": "P2_1/c", "property": "spin–orbit splittings at the band edges", "method": {"name": "r²SCAN with spin–orbit coupling", "program": "dft", "known_error": "In our tests on 11 semiconductors with no atom heavier than tellurium, r²SCAN's split-off energies were typically 5% under the measured ones (in Carrier and Wei, arXiv:cond-mat/0403409), while its gaps are usually too narrow, and its spin splittings have had only one test against measurement (Sakano et al., arXiv:1205.3005)."}, "notes": ["The bands, and so the gap, were made self-consistent with spin–orbit coupling, with no atom moved.", "The crystal has an inversion, which with time reversal keeps every level twofold, so no band's spins are split.", "Coordinates of k are in the reciprocal axes of the conventional cell.", "The remaining notes are on the crystal's structure and ground state.", "In our tests on thirteen oxides of pentavalent V, the gap in r²SCAN was from 13% narrower than the measured one to 30% wider, and more often wider."], "values": {"r²SCAN_gap_without_the_coupling_eV": 2.2, "r²SCAN_gap_with_the_coupling_eV": 2.2, "valence_top_at": "near k = (0.5, 0.42, 0)", "conduction_bottom_at": "zone-boundary point k = (0.5, 0, 0)", "valence_spin_splitting_meV": 0, "valence_spin_splitting_coefficient_α_eV_Å": 0, "conduction_spin_splitting_meV": 0, "conduction_spin_splitting_coefficient_α_eV_Å": 0}, "structure": {"cell": {"a": 15.101, "b": 6.348, "c": 9.246, "beta": 93.2}, "sites": [["V", "4e", 0.0867, 0.0176, 0.3583], ["V", "4e", 0.3406, 0.5516, 0.6494], ["Se", "4e", 0.1167, 0.5093, 0.2857], ["Se", "4e", 0.2995, 0.1356, 0.4634], ["Se", "4e", 0.447, 0.645, 0.3646], ["O", "4e", 0.0394, 0.5103, 0.1387], ["O", "4e", 0.0755, 0.1841, 0.8905], ["O", "4e", 0.0847, 0.7173, 0.3859], ["O", "4e", 0.109, 0.0274, 0.1962], ["O", "4e", 0.1955, 0.0256, 0.4661], ["O", "4e", 0.2742, 0.1078, 0.0057], ["O", "4e", 0.2739, 0.7224, 0.7031], ["O", "4e", 0.3113, 0.1767, 0.283], ["O", "4e", 0.385, 0.727, 0.5065], ["O", "4e", 0.4387, 0.6121, 0.7766], ["O", "4e", 0.449, 0.1678, 0.0663]], "relaxed_in": "r²SCAN", "starting_structure": "a calculated one from the Materials Project"}, "ground_state": {"method": "r²SCAN", "program": "dft", "energy_above_hull_meV_per_atom": 0, "magnetic_order": "none"}, "notes_on_the_results": {"notes": ["Without the coupling, neither edge is a threefold level that lies clear of the other bands, so no split-off energy is given."]}, "run_times": {"this_property": ["r²SCAN+SOC single point with band energies (64 atoms, 12 k-points, with a search for the band edges over many further k-points): 71 s on 16 vCPUs (AMD EPYC)."]}}